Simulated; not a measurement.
{"formula": "BaIn2As2", "space_group": "P2/m", "property": "band gap under pressure", "method": {"name": "r²SCAN+rVV10, from cells of slightly less and more volume with the shape and atoms relaxed, at 0 K", "program": "dft", "known_error": "In our tests of r²SCAN on nine mostly stiff crystals without moments, the gap's dE/d ln V was on average 1.0 eV from the measured one and its dE/dP 7 meV per GPa, though a soft crystal's error per GPa can be many times that."}, "caution": "The crystal's structure or ground state is in some doubt; see the notes after the results.", "structure": {"cell": {"a": 10.304, "b": 4.31, "c": 13.369, "beta": 95.61}, "sites": [["Ba", "1a", 0, 0, 0], ["Ba", "1g", 0.5, 0, 0.5], ["Ba", "2n", 0.1855, 0.5, 0.2859], ["In", "2m", 0.1157, 0, 0.569], ["In", "2m", 0.3936, 0, 0.0582], ["In", "2n", 0.2023, 0.5, 0.833], ["In", "2n", 0.4125, 0.5, 0.7231], ["As", "2m", 0.0558, 0, 0.7639], ["As", "2m", 0.4274, 0, 0.2611], ["As", "2n", 0.2333, 0.5, 0.0347], ["As", "2n", 0.2702, 0.5, 0.5376]], "relaxed_in": "r²SCAN+rVV10", "starting_structure": "a calculated one from the Open Quantum Materials Database"}, "values": {"gap_slope_with_pressure_meV_per_GPa": 70.6, "gap_slope_with_log_volume_eV": -3.26, "least_direct_gap_slope_with_log_volume_eV": -3.26, "hydrostatic_bulk_modulus_GPa": 46.2}, "ground_state": {"method": "r²SCAN+rVV10", "program": "dft", "energy_above_hull_meV_per_atom": 0, "band_gap_eV": 0.47, "magnetic_order": "none"}, "notes_on_the_results": {"notes": ["With 2% less and more volume (steps of 0.02 in ln V), and the shape and atoms relaxed, the pressure changes by +0.96 and −0.89 GPa, which is a bulk modulus of 46.2 GPa. Each 1% of volume changes a by 0.36%, b by 0.30% and c by 0.35%, and the angles too.", "The r²SCAN+rVV10 gap changes by +65 meV when squeezed and by −66 meV when stretched, so dE/d ln V is −3.26 eV and dE/dP is 70.6 meV per GPa.", "The gap stays direct, so the least direct gap has nearly the same slope.", "The remaining notes are on the crystal's structure and ground state.", "In r²SCAN+rVV10, a gap as narrow as this crystal's is often half the real one, or less."]}, "run_times": {"this_property": ["r²SCAN+rVV10 relaxation in a fixed cell, 7 runs (20 atoms, 72 k-points): from 32 s (3 steps) to 84 s (5 steps) on 16 vCPUs (AMD EPYC), summing to 5.6 min.", "r²SCAN+rVV10 single point with band energies, 3 runs (20 atoms, 48 k-points, bands at 52 k-points): 22 to 26 s each on 16 vCPUs (AMD EPYC), summing to 72 s.", "Together these used 1.8 vCPU-hours."]}}